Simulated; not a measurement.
{"material": "monolayer InSe on VS₂", "family": "contacts to monolayer semiconductors", "design": {"channel": "InSe", "contact": "VS2", "face": null}, "system": "monolayer InSe on VS₂", "channel": "InSe", "contact": "VS₂", "contact_structure": "1T", "contact_face": "(0001)", "method": "One unstrained sheet on a slab of the contact, relaxed in r²SCAN+rVV10 by our DFT code, with 0.1 eV of Gaussian smearing, from a structure that the learned potential PET-MAD had chosen and relaxed. The free sheet's HSE06 band edges, with spin–orbit shifts from r²SCAN in VASP, are placed by the electrostatic potential at the sheet's innermost atoms. The values are the cells' weighted mean.", "check_against_measurements": {"summary": "Against published spectra of 18 monolayers on clean conductors (such as those of Bruix et al.), hole barriers were 0.20 eV off (root mean square, and 0.64 at worst), and the change from one channel to another 0.13 eV off, while three monolayer transistors' electron barriers (Xing et al. and Liu et al.) were 0.16 to 0.63 eV under the calculated ones. The change from one contact to another is much less sure: in those spectra it was 0.23 eV off, no better than predicting no change (0.20), and in devices, mostly of thicker flakes that were calculated as one sheet, it was 0.34 eV off against 0.42, a gain that rests on one laboratory's series, with only 5 of 14 large calculated changes measured at half their size or more. One more measured contact gave no result, as its relaxation didn't settle. A later comparison, with one spectrum each of MoSSe, WSSe, PtTe₂, phosphorene, arsenene and PbI₂ (such as that of Sakano et al.), was worse: their hole barriers were 0.38 eV off (0.73 for phosphorene), and a change of channel 0.41 eV, against 0.73 for predicting none. Beyond those, only the dichalcogenides of Mo and W, PtSe₂, InSe and GaSe were compared. The other properties, the metallic compounds and most of the other contacts weren't.", "properties": {"electron barrier": {"bar": "missed, with an error of 0.23 eV in a change of contact in spectra, against 0.20 for predicting no change, though it met the bar in devices and, over all the spectra, for a change of channel", "least_change_taken_as_resolved": "0.45 eV"}, "hole barrier": {"bar": "missed, with an error of 0.23 eV in a change of contact in spectra, against 0.20 for predicting no change, though it met the bar in devices and, over all the spectra, for a change of channel", "least_change_taken_as_resolved": "0.45 eV"}}, "failed": {"a barrier's change between two contacts, against spectra": "an error in a change of 0.23 eV, against a bar of 0.40 and 0.20 for predicting no change, though it beat that against devices"}}, "limits": "This is an ideal, clean and static contact to an undoped sheet, unlike a metal that is evaporated straight onto one. The free sheet's edges are moved rigidly, which leaves out the contact's screening of the gap and the mixing of their states. Barriers read from transistors can be far lower. Only Fe, Co and Ni have spin, and no charge density wave is looked for. The sheet can shift one thin slab's work function by up to about 0.3 eV.", "definitions": "The electron barrier is the sheet's conduction edge less the Fermi level, and the hole barrier the Fermi level less its valence edge. The spacing is between the two facing planes of atoms. The work of separation parts the two without letting either relax.", "free_sheet": {"lattice_A": [4.007, 4.007], "ionisation_energy_eV": 6.473, "electron_affinity_eV": 4.061}, "values": {"electron_barrier_eV": 1.352, "hole_barrier_eV": 1.06, "work_function_of_slab_underside_eV": 5.677, "vacuum_level_change_on_adding_sheet_eV": -0.258, "rigid_work_of_separation_J_per_m2": 0.258, "spacing_between_outer_planes_A": 3.316}, "cells": [{"contact_thickness": "2 layers", "contact_strains": [0.0003, 0.0003], "area_A2": 166.87, "weight": 1, "values": {"electron_barrier_eV": 1.352, "hole_barrier_eV": 1.06, "work_function_of_slab_underside_eV": 5.677, "vacuum_level_change_on_adding_sheet_eV": -0.258, "rigid_work_of_separation_J_per_m2": 0.258, "spacing_between_outer_planes_A": 3.316}, "largest_force_eV_per_A": 0.012, "structure_from_learned_potential": {"cell_A": [[0.0, 13.881, 0.0], [-12.021, -6.941, 0.0], [0.0, 0.0, 31.584]], "symbols": ["In", "In", "Se", "Se", "In", "In", "Se", "Se", "In", "In", "Se", "Se", "In", "In", "Se", "Se", "In", "In", "Se", "Se", "In", "In", "Se", "Se", "In", "In", "Se", "Se", "In", "In", "Se", "Se", "In", "In", "Se", "Se", "In", "In", "Se", "Se", "In", "In", "Se", "Se", "In", "In", "Se", "Se", "S", "S", "S", "S", "S", "S", "S", "S", "S", "S", "S", "S", "S", "S", "S", "S", "S", "S", "S", "V", "V", "V", "V", "V", "V", "V", "V", "V", "V", "V", "V", "V", "V", "V", "V", "V", "V", "V", "S", "S", "S", "S", "S", "S", "S", "S", "S", "S", "S", "S", "S", "S", "S", "S", "S", "S", "S", "S", "S", "S", "S", "S", "S", "S", "S", "S", "S", "S", "S", "S", "S", "S", "S", "S", "S", "S", "V", "V", "V", "V", "V", "V", "V", "V", "V", "V", "V", "V", "V", "V", "V", "V", "V", "V", "V", "S", "S", "S", "S", "S", "S", "S", "S", "S", "S", "S", "S", "S", "S", "S", "S", "S", "S", "S"], "positions_A": [[-15.097, -2.239, 23.296], [-15.094, -2.246, 20.496], [-15.098, 0.078, 24.576], [-15.101, 0.062, 19.221], [-11.09, -2.234, 23.292], [-11.084, -2.241, 20.492], [-11.094, 0.078, 24.584], [-11.082, 0.066, 19.214], [-13.093, 1.23, 23.288], [-13.088, 1.212, 20.49], [-13.098, 3.55, 24.562], [-13.08, 3.526, 19.224], [-15.099, 4.704, 23.268], [-15.098, 4.695, 20.468], [-15.096, 7.017, 24.559], [-15.092, 7.03, 19.229], [-9.091, 1.235, 23.299], [-9.087, 1.228, 20.501], [-9.089, 3.551, 24.58], [-9.073, 3.534, 19.217], [-11.089, 4.707, 23.287], [-11.074, 4.694, 20.487], [-11.091, 7.019, 24.574], [-11.068, 7.012, 19.218], [-13.09, 8.179, 23.282], [-13.075, 8.178, 20.484], [-13.092, 10.487, 24.579], [-13.085, 10.494, 19.214], [-5.084, 1.239, 23.289], [-5.083, 1.244, 20.49], [-5.08, 3.548, 24.582], [-5.076, 3.556, 19.212], [-7.083, 4.706, 23.295], [-7.078, 4.699, 20.494], [-7.082, 7.02, 24.581], [-7.086, 7.008, 19.215], [-9.084, 8.179, 23.297], [-9.076, 8.171, 20.498], [-9.086, 10.492, 24.582], [-9.088, 10.482, 19.215], [-5.08, 8.174, 23.29], [-5.084, 8.16, 20.491], [-5.077, 10.492, 24.566], [-5.098, 10.476, 19.22], [-7.087, 11.649, 23.288], [-7.091, 11.645, 20.49], [-7.082, 13.961, 24.578], [-7.087, 13.965, 19.221], [-10.772, -4.017, 15.96], [-7.571, -3.636, 15.942], [-9.489, -1.088, 15.968], [-11.41, 1.495, 15.935], [-6.304, -0.739, 15.903], [-8.234, 1.83, 15.961], [-10.162, 4.408, 15.928], [-3.166, -0.381, 15.834], [-5.059, 2.165, 15.929], [-6.967, 4.757, 15.974], [-8.874, 7.324, 15.959], [-0.04, 0.002, 15.884], [-1.914, 2.533, 15.919], [-3.792, 5.118, 15.962], [-5.674, 7.702, 15.945], [-0.64, 5.492, 15.966], [-2.525, 8.078, 15.91], [-4.402, 10.62, 15.853], [-1.289, 10.992, 15.841], [-9.288, -2.922, 14.515], [-6.124, -2.564, 14.44], [-8.017, 0.001, 14.499], [-9.902, 2.57, 14.496], [-4.863, 0.372, 14.421], [-6.753, 2.933, 14.509], [-8.645, 5.49, 14.507], [-1.702, 0.748, 14.406], [-3.602, 3.305, 14.489], [-5.488, 5.852, 14.515], [-7.386, 8.398, 14.503], [-10.554, -5.835, 14.486], [-0.435, 3.668, 14.504], [-2.323, 6.225, 14.501], [-4.22, 8.769, 14.44], [-11.175, -0.354, 14.515], [-1.045, 9.146, 14.434], [-2.956, 11.698, 14.353], [-11.806, 5.128, 14.416], [-10.969, -2.179, 13.064], [-7.831, -1.818, 13.037], [-9.706, 0.737, 13.055], [-11.577, 3.288, 13.0], [-6.568, 1.118, 13.029], [-8.433, 3.668, 13.054], [-10.31, 6.234, 13.022], [-3.392, 1.497, 12.992], [-5.286, 4.034, 13.054], [-7.17, 6.58, 13.058], [-9.069, -4.734, 13.054], [-0.199, 1.862, 13.019], [-2.112, 4.399, 13.05], [-4.011, 6.926, 13.037], [-5.924, 9.488, 13.012], [-0.836, 7.294, 13.036], [-2.74, 9.845, 12.963], [-4.67, -1.45, 12.958], [-1.464, 12.808, 12.946], [-10.756, -4.018, 9.904], [-7.592, -3.653, 9.904], [-9.491, -1.096, 9.904], [-11.389, 1.461, 9.904], [-6.327, -0.731, 9.904], [-8.225, 1.826, 9.904], [-10.123, 4.384, 9.904], [-3.164, -0.365, 9.904], [-5.062, 2.192, 9.904], [-6.96, 4.749, 9.904], [-8.858, 7.306, 9.904], [0.0, 0.0, 9.904], [-1.898, 2.557, 9.904], [-3.796, 5.114, 9.904], [-5.694, 7.671, 9.904], [-0.633, 5.479, 9.904], [-2.531, 8.036, 9.904], [-4.429, 10.594, 9.904], [-1.265, 10.959, 9.904], [-9.28, -2.922, 8.455], [-6.116, -2.557, 8.455], [-8.014, 0.0, 8.455], [-9.912, 2.557, 8.455], [-4.851, 0.365, 8.455], [-6.749, 2.922, 8.455], [-8.647, 5.479, 8.455], [-1.687, 0.731, 8.455], [-3.585, 3.288, 8.455], [-5.483, 5.845, 8.455], [-7.382, 8.402, 8.455], [-10.545, -5.845, 8.455], [-0.422, 3.653, 8.455], [-2.32, 6.21, 8.455], [-4.218, 8.767, 8.455], [-11.178, -0.365, 8.455], [-1.054, 9.132, 8.455], [-2.953, 11.689, 8.455], [-11.81, 5.114, 8.455], [-10.967, -2.192, 7.0], [-7.803, -1.826, 7.0], [-9.702, 0.731, 7.0], [-11.6, 3.288, 7.0], [-6.538, 1.096, 7.0], [-8.436, 3.653, 7.0], [-10.334, 6.21, 7.0], [-3.374, 1.461, 7.0], [-5.272, 4.018, 7.0], [-7.171, 6.575, 7.0], [-9.069, -4.749, 7.0], [-0.211, 1.826, 7.0], [-2.109, 4.384, 7.0], [-4.007, 6.941, 7.0], [-5.905, 9.498, 7.0], [-0.844, 7.306, 7.0], [-2.742, 9.863, 7.0], [-4.64, -1.461, 7.0], [-1.476, 12.785, 7.0]]}, "structure_after_dft": {"cell_A": [[0.0, 13.881, 0.0], [-12.021, -6.941, 0.0], [0.0, 0.0, 31.584]], "symbols": ["In", "In", "Se", "Se", "In", "In", "Se", "Se", "In", "In", "Se", "Se", "In", "In", "Se", "Se", "In", "In", "Se", "Se", "In", "In", "Se", "Se", "In", "In", "Se", "Se", "In", "In", "Se", "Se", "In", "In", "Se", "Se", "In", "In", "Se", "Se", "In", "In", "Se", "Se", "In", "In", "Se", "Se", "S", "S", "S", "S", "S", "S", "S", "S", "S", "S", "S", "S", "S", "S", "S", "S", "S", "S", "S", "V", "V", "V", "V", "V", "V", "V", "V", "V", "V", "V", "V", "V", "V", "V", "V", "V", "V", "V", "S", "S", "S", "S", "S", "S", "S", "S", "S", "S", "S", "S", "S", "S", "S", "S", "S", "S", "S", "S", "S", "S", "S", "S", "S", "S", "S", "S", "S", "S", "S", "S", "S", "S", "S", "S", "S", "S", "V", "V", "V", "V", "V", "V", "V", "V", "V", "V", "V", "V", "V", "V", "V", "V", "V", "V", "V", "S", "S", "S", "S", "S", "S", "S", "S", "S", "S", "S", "S", "S", "S", "S", "S", "S", "S", "S"], "positions_A": [[-15.094, -2.243, 23.23], [-15.095, -2.245, 20.444], [-15.099, 0.071, 24.506], [-15.1, 0.066, 19.17], [-11.087, -2.239, 23.24], [-11.086, -2.239, 20.456], [-11.088, 0.075, 24.516], [-11.089, 0.065, 19.168], [-13.092, 1.223, 23.234], [-13.092, 1.213, 20.45], [-13.09, 3.543, 24.5], [-13.089, 3.532, 19.19], [-15.097, 4.701, 23.232], [-15.099, 4.699, 20.449], [-15.097, 7.018, 24.498], [-15.092, 7.025, 19.193], [-9.09, 1.232, 23.233], [-9.093, 1.232, 20.447], [-9.082, 3.546, 24.506], [-9.08, 3.539, 19.162], [-11.084, 4.701, 23.229], [-11.076, 4.698, 20.444], [-11.084, 7.015, 24.504], [-11.076, 7.016, 19.178], [-13.086, 8.176, 23.234], [-13.079, 8.182, 20.45], [-13.093, 10.487, 24.513], [-13.083, 10.492, 19.17], [-5.083, 1.236, 23.228], [-5.088, 1.244, 20.443], [-5.08, 3.548, 24.505], [-5.078, 3.553, 19.158], [-7.082, 4.702, 23.224], [-7.081, 4.703, 20.437], [-7.081, 7.012, 24.506], [-7.086, 7.013, 19.158], [-9.08, 8.176, 23.231], [-9.076, 8.178, 20.446], [-9.084, 10.484, 24.516], [-9.09, 10.49, 19.167], [-5.08, 8.168, 23.228], [-5.085, 8.162, 20.443], [-5.081, 10.483, 24.501], [-5.093, 10.485, 19.186], [-7.088, 11.646, 23.235], [-7.096, 11.649, 20.451], [-7.083, 13.96, 24.508], [-7.09, 13.963, 19.173], [-10.768, -4.02, 15.885], [-7.576, -3.648, 15.869], [-9.486, -1.094, 15.892], [-11.399, 1.485, 15.864], [-6.309, -0.744, 15.837], [-8.228, 1.824, 15.887], [-10.149, 4.399, 15.86], [-3.166, -0.379, 15.785], [-5.059, 2.17, 15.862], [-6.964, 4.752, 15.903], [-8.871, 7.316, 15.886], [-0.029, -0.0, 15.823], [-1.912, 2.541, 15.853], [-3.792, 5.117, 15.89], [-5.679, 7.69, 15.875], [-0.637, 5.489, 15.89], [-2.523, 8.065, 15.842], [-4.409, 10.606, 15.799], [-1.279, 10.979, 15.789], [-9.286, -2.929, 14.435], [-6.122, -2.575, 14.378], [-8.013, -0.006, 14.423], [-9.894, 2.567, 14.422], [-4.864, 0.368, 14.368], [-6.751, 2.93, 14.439], [-8.643, 5.486, 14.438], [-1.704, 0.748, 14.359], [-3.604, 3.306, 14.42], [-5.488, 5.848, 14.446], [-7.388, 8.389, 14.43], [-10.556, -5.836, 14.414], [-0.436, 3.669, 14.428], [-2.319, 6.222, 14.426], [-4.217, 8.759, 14.382], [-11.169, -0.357, 14.435], [-1.038, 9.142, 14.373], [-2.954, 11.691, 14.32], [-11.803, 5.127, 14.364], [-10.968, -2.185, 12.991], [-7.825, -1.825, 12.969], [-9.702, 0.733, 12.982], [-11.577, 3.286, 12.943], [-6.562, 1.113, 12.965], [-8.429, 3.663, 12.984], [-10.312, 6.226, 12.96], [-3.39, 1.489, 12.939], [-5.286, 4.03, 12.985], [-7.169, 6.572, 12.988], [-9.068, -4.743, 12.981], [-0.203, 1.853, 12.958], [-2.113, 4.393, 12.979], [-4.012, 6.922, 12.971], [-5.921, 9.48, 12.951], [-0.835, 7.292, 12.968], [-2.74, 9.844, 12.918], [-4.663, -1.457, 12.915], [-1.466, 12.801, 12.908], [-10.756, -4.018, 10.007], [-7.592, -3.653, 10.007], [-9.491, -1.096, 10.007], [-11.389, 1.461, 10.007], [-6.327, -0.731, 10.007], [-8.225, 1.826, 10.007], [-10.123, 4.384, 10.007], [-3.164, -0.365, 10.007], [-5.062, 2.192, 10.007], [-6.96, 4.749, 10.007], [-8.858, 7.306, 10.007], [0.0, 0.0, 10.007], [-1.898, 2.557, 10.007], [-3.796, 5.114, 10.007], [-5.694, 7.671, 10.007], [-0.633, 5.479, 10.007], [-2.531, 8.036, 10.007], [-4.429, 10.594, 10.007], [-1.265, 10.959, 10.007], [-9.28, -2.922, 8.566], [-6.116, -2.557, 8.566], [-8.014, 0.0, 8.566], [-9.912, 2.557, 8.566], [-4.851, 0.365, 8.566], [-6.749, 2.922, 8.566], [-8.647, 5.479, 8.566], [-1.687, 0.731, 8.566], [-3.585, 3.288, 8.566], [-5.483, 5.845, 8.566], [-7.382, 8.402, 8.566], [-10.545, -5.845, 8.566], [-0.422, 3.653, 8.566], [-2.32, 6.21, 8.566], [-4.218, 8.767, 8.566], [-11.178, -0.365, 8.566], [-1.054, 9.132, 8.566], [-2.953, 11.689, 8.566], [-11.81, 5.114, 8.566], [-10.967, -2.192, 7.11], [-7.803, -1.826, 7.11], [-9.702, 0.731, 7.11], [-11.6, 3.288, 7.11], [-6.538, 1.096, 7.11], [-8.436, 3.653, 7.11], [-10.334, 6.21, 7.11], [-3.374, 1.461, 7.11], [-5.272, 4.018, 7.11], [-7.171, 6.575, 7.11], [-9.069, -4.749, 7.11], [-0.211, 1.826, 7.11], [-2.109, 4.384, 7.11], [-4.007, 6.941, 7.11], [-5.905, 9.498, 7.11], [-0.844, 7.306, 7.11], [-2.742, 9.863, 7.11], [-4.64, -1.461, 7.11], [-1.476, 12.785, 7.11]]}}], "notes_on_the_results": {"notes": ["the contact's top layer has distorted, by up to 0.09 Å, as in a charge density wave that fits this cell or by the sheet's pull, while the slab's bottom was held flat, so the barriers and the step in the vacuum level include any change that this makes in the contact"]}, "run_times": ["starting structure from the learned potential PET-MAD (162 atoms): 61 s on 16 vCPUs (AMD EPYC).", "r²SCAN+rVV10 relaxation in our DFT code (162 atoms): 1,133 s on 60 vCPUs (Intel Xeon).", "r²SCAN+rVV10 single point in our DFT code (162 atoms): 359 s on 60 vCPUs (AMD EPYC).", "r²SCAN+rVV10 single points on the whole and its two parts in our DFT code (162 atoms): 208 s on 60 vCPUs (AMD EPYC)."]}